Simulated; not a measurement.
{"formula": "Na2Mg2BiAs", "space_group": "P4mm", "property": "relaxed structure and formation energy", "method": {"name": "r²SCAN+rVV10", "program": "our DFT code"}, "notes": ["A learned potential took the relaxation's first steps, and DFT finished it. No distortion of lower symmetry was looked for, except any that an order of spins or orbitals brings, so the crystal may be unstable against one.", "The values with spin–orbit coupling rest on a further run, with no atom moved. All the others leave it out. In our tests on six compounds, our DFT code and VASP differed by 0.01 eV per atom on average in the coupling's effect on the formation energy.", "The hull is built from a list of measured and predicted phases of these elements, in the same method. Most of those were relaxed by a learned potential and then loosely by DFT, which in a few left the potential's cell as it was.", "Without spin–orbit coupling, which lowers free atoms of Tl, Pb, Bi and Po, the cohesive energy is too high.", "A label such as Na1 counts that element's sites, in the structure's order.", "The formation energy is relative to bcc Na, hcp Mg, rhombohedral Bi and grey As.", "Our list of phases has no other structure of this formula, so none was compared.", "Its two gaps alone don't show whether spin–orbit coupling has inverted the bands.", "Without spin–orbit coupling, the gap in r²SCAN+rVV10 of a compound of Pb, Bi or Po can be far wider than the real one, as it is in PbTe and Bi₂Te₃.", "With spin–orbit coupling a gap in r²SCAN+rVV10 is usually too narrow, unless the bands are inverted, so it needn't be nearer the real one than the gap without."], "structure": {"cell": {"a": 4.534, "c": 7.442}, "sites": [["Na", "1a", 0, 0, 0], ["Na", "1b", 0.5, 0.5, 0.2748], ["Mg", "2c", 0.5, 0, 0.6623], ["Bi", "1a", 0, 0, 0.4175], ["As", "1b", 0.5, 0.5, 0.8653]], "relaxed_in": "r²SCAN+rVV10", "before_relaxation": {"source": "a calculated one from the Open Quantum Materials Database", "space_group": "P4mm", "cell": {"a": 4.525, "c": 7.468}, "sites": [["Na", "1a", 0, 0, 0], ["Na", "1b", 0.5, 0.5, 0.2805], ["Mg", "2c", 0.5, 0, 0.6667], ["Bi", "1a", 0, 0, 0.4181], ["As", "1b", 0.5, 0.5, 0.8744]]}}, "values": {"formation_energy_eV_per_atom": -0.627, "energy_above_hull_meV_per_atom": 26, "cohesive_energy_eV_per_atom": 2.54, "band_gap_eV": 0.82, "gap_is_direct": false, "least_direct_gap_eV": 0.86, "density_g_per_cm3": 4.11, "volume_Å3_per_atom": 25.5, "magnetic_order": "none", "formation_energy_with_spin_orbit_eV_per_atom": -0.616, "band_gap_with_spin_orbit_eV": 0.45, "least_direct_gap_with_spin_orbit_eV": 0.45, "dimensions_of_bonding": 3, "is_polar": true, "nearest_neighbours_Å": {"Mg–As": 2.72, "Mg–Bi": 2.91, "Na–As": 3.05, "Na–Bi": 3.11}, "neighbours": {"Na1": "1 Bi at 3.11 Å, 4 As at 3.36 Å, 4 Mg at 3.38 Å and 4 Na at 3.80 Å", "Na2": "1 As at 3.05 Å, 4 Bi at 3.38 Å, 4 Mg at 3.67 Å and 4 Na at 3.80 Å", "Mg": "2 As at 2.72 Å, 2 Bi at 2.91 Å, 4 Mg at 3.21 Å and 2 Na at 3.38 Å", "Bi": "4 Mg at 2.91 Å and 5 Na (1 at 3.11 and 4 at 3.38 Å)", "As": "4 Mg at 2.72 Å and 5 Na (1 at 3.05 and 4 at 3.36 Å)"}, "lowest_mixture_of_other_formulas": [{"formula": "NaMgAs", "space_group": "Pnma", "share_of_atoms": 0.5, "formation_energy_eV_per_atom": -0.785, "structure_is_from": "our own calculations"}, {"formula": "NaMgBi", "space_group": "P4/nmm", "share_of_atoms": 0.5, "formation_energy_eV_per_atom": -0.52, "structure_is_by_analogy": true}], "energy_above_that_mixture_meV_per_atom": 26}, "notes_on_the_results": {"notes": ["Through its 4 As, Na1 shares edges with 4 Na, and corners with 8 Na (Na–As–Na 73 to 145°). Through its 1 As, Na2 shares corners with 4 Na (Na–As–Na 73°). That count leaves out Mg and Bi.", "No moments survive from a start with parallel spins.", "The band gap is indirect, from a point near k = (0.25, 0, 0) to Γ. The least direct gap lies at Γ. Here k is in the reciprocal axes of the conventional cell."], "on_the_method": {"known_error": "On compounds with a large volume per atom in our tests, it missed measured formation enthalpies by 0.06 eV per atom and volumes by 1.7% on average. Its competing phases and elements may have used any of our builds. Put on one zero, their energies agreed within 0.13 meV per atom in nine of ten, but about one magnetic run in fifty ended in another state."}}, "run_times": {"relaxation_and_ground_state": ["The learned potential PET-MAD, first guess at the structure, which DFT may not use (6 atoms): 14 s on 4 vCPUs (AMD EPYC).", "Our DFT code, r²SCAN+rVV10 single point, 3 runs (6 atoms): from 5 s (72 k-points) to 20 s (75 k-points, spin-polarised) on 4 vCPUs (Intel Xeon), summing to 32 s.", "Our DFT code, r²SCAN+rVV10 relaxation (6 atoms, 128 k-points, 5 steps): 13 s on 4 vCPUs (Intel Xeon).", "Our DFT code, r²SCAN+rVV10 single point with band energies, 3 runs (6 atoms, 150 k-points): from 10 s (bands at 7 k-points) to 16 s (bands at 98 k-points) on 4 vCPUs (Intel Xeon), summing to 38 s.", "Our DFT code, r²SCAN+rVV10+SOC single point with band energies (6 atoms, 72 k-points, bands at 11 k-points): 23 s on 4 vCPUs (Intel Xeon).", "Our DFT code, r²SCAN+rVV10+SOC single point with band energies (6 atoms, 72 k-points, with a search for the band edges over many further k-points): 10 s on 16 vCPUs (Intel Xeon).", "Together these used 11 vCPU-minutes."]}}